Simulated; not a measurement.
{"title": "Selective deposition: binding and first reactions of IiPr [1,3-diisopropylimidazol-2-ylidene] on bare Mo(110)", "notation": "A star marks what is bound to the surface.", "series": [{"series": "Selective deposition: IiPr [1,3-diisopropylimidazol-2-ylidene] on each surface", "what_changes": "the surface"}, {"series": "Selective deposition: each inhibitor on bare Mo(110)", "what_changes": "the inhibitor"}], "method": {"slab": "The slab was cut from the bulk crystal, with 4 atomic layers. The lowest 2 are held at the bulk's places. For this record DFT relaxed all but the 32 held atoms of the slab's 64 (Mo₆₄), in a periodic cell of 10.89 by 10.89 Å at 109° (1.12 nm²) that is 30 Å high.", "dft": "Plane-wave PAW DFT, with a cutoff of 510 eV (around which the plane waves fade out), a 3×3 mesh of k-points centred on Γ, Gaussian smearing of 0.2 eV and a dipole correction. Each gas is one molecule in a box, at the same cutoff. Structures were converged on r²SCAN+rVV10's own forces, to 0.03 eV/Å unless a doubt says otherwise, by our optimiser, in which a learned potential only chooses the next point. Each energy is then a single point with a search for lower electronic states, magnetic ones included. The values in optB88-vdW, rev-vdW-DF2 and RPBE are such single points on r²SCAN+rVV10's structures, and not those methods' own minima or saddles. RPBE has no dispersion term, so can put a state that dispersion binds, as it does a large adsorbed molecule, far too high.", "search_for_poses": "Poses of the whole molecule were proposed by the learned potential PET-MAD-S 1.6.0 and another learned potential, from 240 starts and by brief heating. DFT relaxed 5 of the lowest. The bound state is the lowest that stayed whole, of those and of the reactions' own starts, and a lower one may exist.", "search_for_reactions": "The sorts of reaction were chosen by rule, from the molecule's groups and the face's sites. Each was searched with the potential PET-MAD (PET-MAD-S 1.6, learned from r²SCAN without spin), with D3(BJ) added, from many docked starts at a few sites of each kind and from the lowest poses, by climbing from half-made bonds and by driving them. DFT followed the likeliest paths of the likeliest sorts, going by their tops and by how firmly their products are held. A product is its own path's, and a lower one may lie at another site. A saddle has a negative curvature in DFT, and was followed down on both sides. No barrier was searched for between the gas, the bound state and a path's own start. A lower path, or another reaction altogether, may exist.", "warnings": "The optimiser's points go through the program's interface for dynamics, which can warn of a trajectory's energy whenever the search jumps to an unrelated structure. A real change of electronic state at a given structure shows against its single point, and is then listed as a doubt.", "states": "All of these are r²SCAN+rVV10's, unless a key names another method. An atom's number is its place in the cell, and a bonded neighbour is any atom within about 1.3 times the sum of the covalent radii, which at a saddle can be a mere contact. Energies count from the surface before the step, with any arriving gas far away. An imaginary wavenumber is from DFT's curvature along a direction that the optimiser's model gave, so its size is a lower limit. Where a molecule has no bound empty level, its LUMO is a state of its box. A d band's centre is taken from 10 eV below the Fermi level to 5 eV above. The dipole is the whole cell's, and is positive where its positive end is on top. Lists of vibrations hold the other atoms still, and so can give a smaller imaginary one. Positions are those of the molecule and the atoms that hold it, with the vacuum along +z."}, "known_errors": ["This method's transition states missed our check against measurements: r²SCAN+rVV10 put 18 of 19, mostly of small molecules on silicon and metals, lower against the gas than experiments do, and was off by 0.38 eV on average (76% of their mean size, or 3.7 decades in a rate at 250 °C), and rev-vdW-DF2 by 0.30 eV (59%). A second check judged r²SCAN+rVV10's mean errors by pass marks that we fixed beforehand. Its measurements are mostly of small molecules, and its desorptions mostly of weakly bound ones, near 200 K. The 55 free-energy barriers to desorption from metals were 22% off, mostly too high, which passes, but is no better than guessing one value for all (rev-vdW-DF2 was 30% off, mostly too low, and misses). Without Au and Ag r²SCAN+rVV10's error is 32%, which would miss. The 31 on bare oxides and graphite were 18% off, which passes (rev-vdW-DF2 was 29% off, and misses). The 20 prefactors of desorption were 1.5 decades off, mostly too high, which only just passes, but is no better than guessing one value for all. The 16 free-energy barriers to a first reaction on metals were 26% off, mostly too low, which misses (rev-vdW-DF2 was 26% off, mostly too low, and misses). The 14 free-energy barriers to a layer's decomposition on metals were 51% off, mostly too high, which misses, and is no better than guessing one value for all (rev-vdW-DF2 was 50% off, and misses). The worst was four times too high, in a perfect layer that left its fragments no free site, and 3 more layers gave no value. The 10 chances that a precursor reacts at a collision were 4.2 decades off, too high in 8, which misses, and is no better than guessing one value for all (rev-vdW-DF2 was 4.0 decades off, too high in 8, and misses). About half of those references are our estimates from the dose that saturates a face, whereas the calculation is for its best site. The 12 chances that H₂ or CH₄ reacts at a collision with a metal were 1.6 decades off, too high in 12, which passes (rev-vdW-DF2 was 1.0 decades off, too high in 10, and passes). The 43 full layers' densities were 27% off, which misses. On metals the outcome was right for 42 of 43 molecules that react on heating, and 18 of 27 that leave whole, which misses. Another 5 of its slowest cases hadn't ended. No rate was checked for a precursor of Mo, Ru or Hf, on a native oxide, or for any precursor on a layer.", "In r²SCAN+rVV10, 39 bound states moved by 0.02 eV on average (1% of the binding), and by 0.2 eV at most. The tops of 34 fastest reactions moved by 0.11 eV (11% of the barrier): four were lower by 0.1 to 0.5 eV, and three were higher, the worst by 0.8 and 1.2 eV. Once a slower reaction's top fell by 0.5 eV, which made it the fastest. Both searches share their potentials and their rules for sites, so they can miss the same path.", "Outside the rates, energies are electronic ones, extrapolated to no smearing, with no zero-point, thermal or entropy terms and no spin–orbit coupling. They hold for this slab and coverage, and the slab's size wasn't varied for this case.", "The face is one ideal slab, without steps, defects or impurities other than any that its description names, and it carries one such molecule in each cell.", "These are calculated steps on ideal slabs, and no forecast of whether or where a film grows, even where the methods agree. A rule that we built on such steps called 22 of 50 published cases of selective deposition rightly (44%), where always saying “no selectivity” gets 25."], "binding": {"value": {"quantity": "adsorption energy, which is negative where it binds. With its sign turned it's the barrier to desorption, if none lies in the way of adsorption", "eV": {"r²SCAN+rVV10": -3.86, "optB88-vdW": -3.43, "rev-vdW-DF2": -3.52, "RPBE": -1.11}, "agreement": "The slab's 3 methods with dispersion agree on the sign, and span 0.43 eV, or 11% of r²SCAN+rVV10's value. RPBE, without dispersion, has the same sign as r²SCAN+rVV10."}, "relaxed_poses_above_the_lowest_in_r²SCAN+rVV10_eV": "0.00, 0.00, 0.19, 0.30, 0.30. These are the relaxations' own energies, before any search for a lower magnetic state.", "held_by": "7 bonds between its C and the face's Mo and 2 bonds between its N and the face's Mo", "shortest_distances_Å": {"its C to the face's Mo": 2.13, "its N to the face's Mo": 2.11}, "its_most_stretched_bond": "C–N, by 8%", "states": {"the surface alone": {"bonded_neighbours_Å": {"Mo49": "10 Mo at 2.65 to 3.15", "Mo61": "10 Mo at 2.65 to 3.15"}, "bader_charges_e": {"Mo49": -0.07, "Mo61": -0.07}, "work_function_eV": 4.74, "d_band_centres_from_the_fermi_level_eV": {"Mo49": -0.34, "Mo61": -0.34}, "dipole_e_Å": 0.08}, "the free molecule": {"bonded_neighbours_Å": {"N68": "C69 1.36, C75 1.38, C66 1.46", "C69": "N70 1.36, N68 1.36"}, "bader_charges_e": {"N68": -1.3, "C69": 0.79}, "homo_lumo_gap_eV": {"r²SCAN+rVV10": 4.77}}, "the bound molecule": {"bonded_neighbours_Å": {"Mo49": "N68 2.11, C69 2.45, C75 2.52, 10 Mo at 2.70 to 3.16", "Mo61": "C69 2.13, 10 Mo at 2.64 to 3.22", "N68": "C75 1.44, C69 1.46, C66 1.49, Mo49 2.11", "C69": "N68 1.46, N70 1.48, Mo61 2.13, Mo64 2.43, Mo49 2.45"}, "bader_charges_e": {"Mo49": 0.36, "Mo61": 0.3, "N68": -1.14, "C69": 0.04, "sum over the atoms from the gas": -1.19}, "work_function_eV": 3.19, "dipole_e_Å": 1.02}}, "vibrations": {"method": "r²SCAN+rVV10, harmonic, with imaginary wavenumbers written as negative", "moving_atoms": "C9H16N2", "zero_point_energy_less_the_reactants_eV": -0.09, "wavenumbers_per_cm": [3189, 3176, 3116, 3115, 3105, 3103, 3092, 3073, 3059, 3055, 3017, 2996, 2979, 2954, 2939, 2899, 1496, 1483, 1480, 1471, 1468, 1460, 1455, 1443, 1392, 1389, 1373, 1371, 1363, 1351, 1341, 1329, 1310, 1275, 1181, 1178, 1161, 1148, 1138, 1117, 1058, 1044, 1017, 999, 974, 949, 944, 927, 911, 904, 885, 858, 848, 773, 765, 754, 725, 583, 550, 518, 498, 449, 419, 400, 378, 331, 306, 292, 277, 268, 236, 227, 195, 191, 142, 125, 100, 81, 69, 59, 42]}, "positions_Å": "Mo49 3.66 5.12 12.65; Mo52 4.56 2.55 12.73; Mo61 0.82 5.19 12.67; Mo64 1.83 2.54 12.65; C65 4.65 6.51 16.04; C66 3.24 6.03 15.74; C67 2.53 5.59 17.01; N68 3.25 4.95 14.71; C69 1.98 4.36 14.26; N70 2.00 2.97 14.73; C71 1.20 2.55 15.93; C72 -0.22 3.07 15.86; C73 1.20 1.04 16.09; C74 3.42 2.61 14.75; C75 4.18 3.84 14.75; H76 4.60 7.47 16.56; H77 5.22 6.67 15.12; H78 5.20 5.81 16.67; H79 2.67 6.83 15.26; H80 3.04 4.75 17.48; H81 2.51 6.42 17.72; H82 1.49 5.31 16.79; H83 1.71 3.00 16.79; H84 -0.72 2.87 16.81; H85 -0.79 2.54 15.09; H86 -0.26 4.14 15.65; H87 0.67 0.57 15.26; H88 2.20 0.60 16.15; H89 0.68 0.78 17.02; H90 3.69 1.77 15.38; H91 5.08 3.97 15.33"}, "reactions": [{"sort": "scission of one of its C–H bonds", "equation": "IiPr → C₉H₁₅N₂* + H*, by C–H scission", "reacting_bonds": {"where_the_path's_search_began": "at a C bonded to one C and three H, over one Mo atom", "bonds_to_break": ["C67–H82"], "pairs_that_the_search_drew_together": ["H82–Mo52", "C67–Mo52"]}, "outcome": "One saddle was found on the path. The product has a lower form, which a learned potential found and DFT relaxed, and the way to it wasn't calculated. The reaction energy is that form's.", "values": [{"quantity": "barrier, from the bound molecule to the highest saddle", "eV": {"r²SCAN+rVV10": 0.76, "optB88-vdW": 0.8, "rev-vdW-DF2": 0.71, "RPBE": 0.81}, "agreement": "The slab's 3 methods with dispersion span 0.09 eV, or 12% of r²SCAN+rVV10's value."}, {"quantity": "energy of the highest saddle, from the reactants apart", "eV": {"r²SCAN+rVV10": -3.1, "optB88-vdW": -2.63, "rev-vdW-DF2": -2.81, "RPBE": -0.29}, "agreement": "The slab's 3 methods with dispersion agree on the sign, and span 0.47 eV, or 15% of r²SCAN+rVV10's value. RPBE, without dispersion, has the same sign as r²SCAN+rVV10."}, {"quantity": "reaction energy with all the products on the surface, from the reactants apart", "eV": {"r²SCAN+rVV10": -4.29, "optB88-vdW": -3.69, "rev-vdW-DF2": -3.87, "RPBE": -1.26}, "agreement": "The slab's 3 methods with dispersion agree on the sign, and span 0.60 eV, or 14% of r²SCAN+rVV10's value. RPBE, without dispersion, has the same sign as r²SCAN+rVV10."}], "states": [{"state": "the path's start", "is": "a minimum", "energy_eV": -3.68, "lengths_Å": {"C67–H82": 1.11, "H82–Mo52": 2.23, "C67–Mo52": 3.08}, "bonded_neighbours_Å": {"Mo52": "10 Mo at 2.65 to 3.14", "C67": "H80 1.09, H81 1.09, H82 1.11, C66 1.51", "H82": "C67 1.11"}, "bader_charges_e": {"Mo52": 0.0, "C67": 0.01, "H82": -0.06, "sum over the atoms from the gas": -1.14}, "work_function_eV": 3.16, "dipole_e_Å": 1.04, "other_bonds_since_the_reactants": "Mo49–N68, Mo49–C69, Mo49–C75, Mo50–C74, Mo50–C75, Mo53–C69, Mo54–C69, Mo54–N70 and 1 more formed"}, {"state": "the saddle", "is": "a saddle", "energy_eV": -3.1, "lengths_Å": {"C67–H82": 1.51, "H82–Mo52": 1.81, "C67–Mo52": 2.39}, "imaginary_wavenumber_per_cm": 1098, "bonded_neighbours_Å": {"Mo52": "H82 1.81, C67 2.39, 10 Mo at 2.68 to 3.17", "C67": "H81 1.09, H80 1.10, C66 1.51, Mo52 2.39", "H82": "Mo52 1.81, Mo64 2.17"}, "bader_charges_e": {"Mo52": 0.25, "C67": -0.23, "H82": -0.17, "sum over the atoms from the gas": -1.45}, "work_function_eV": 3.27, "dipole_e_Å": 0.96, "other_bonds_since_the_reactants": "Mo49–N68, Mo49–C69, Mo49–C75, Mo50–C74, Mo50–C75, Mo53–C69, Mo54–C69, Mo54–N70 and 2 more formed"}, {"state": "the path's end", "is": "a minimum", "energy_eV": -3.98, "lengths_Å": {"C67–H82": 2.62, "H82–Mo52": 2.03, "C67–Mo52": 2.25}, "bonded_neighbours_Å": {"Mo52": "H82 2.03, C67 2.25, 10 Mo at 2.71 to 3.18", "C67": "H81 1.10, H80 1.10, C66 1.52, Mo52 2.25", "H82": "Mo64 1.91, Mo63 1.99, Mo52 2.03"}, "bader_charges_e": {"Mo52": 0.4, "C67": -0.31, "H82": -0.49, "sum over the atoms from the gas": -1.93}, "work_function_eV": 3.4, "dipole_e_Å": 0.88, "other_bonds_since_the_reactants": "Mo49–N68, Mo49–C69, Mo49–C75, Mo50–C74, Mo50–C75, Mo53–C69, Mo54–C69, Mo54–N70 and 3 more formed"}, {"state": "the settled product", "bonded_neighbours_Å": {"Mo52": "C67 2.26, 10 Mo at 2.66 to 3.19", "C67": "H80 1.10, H81 1.13, C66 1.53, Mo52 2.26, Mo64 2.45", "H82": "Mo59 1.93, Mo63 2.03, Mo58 2.06"}, "bader_charges_e": {"Mo52": 0.24, "C67": -0.42, "H82": -0.51}, "work_function_eV": 3.3, "dipole_e_Å": 0.95}], "vibrations_at_its_top": {"method": "r²SCAN+rVV10, harmonic, with imaginary wavenumbers written as negative", "moving_atoms": "C9H16MoN2", "zero_point_energy_less_the_reactants_eV": -0.24, "wavenumbers_per_cm": [3199, 3169, 3130, 3115, 3103, 3099, 3095, 3074, 3058, 3026, 3022, 2982, 2962, 2922, 2919, 1692, 1506, 1485, 1482, 1477, 1469, 1465, 1411, 1395, 1390, 1384, 1375, 1364, 1336, 1329, 1327, 1282, 1201, 1184, 1165, 1151, 1142, 1130, 1084, 1067, 1049, 1014, 1004, 978, 973, 950, 933, 915, 892, 869, 854, 779, 772, 746, 727, 686, 591, 568, 515, 502, 495, 452, 424, 399, 381, 328, 306, 279, 271, 261, 238, 232, 219, 207, 196, 175, 152, 148, 142, 106, 74, 68, 49, -1102]}, "positions_Å": {"the saddle": "Mo49 3.61 5.18 12.60; Mo50 2.70 7.72 12.74; Mo52 4.52 2.53 12.71; Mo53 6.44 5.06 12.66; Mo54 5.42 7.71 12.64; Mo64 1.80 2.56 12.57; C65 3.82 4.43 17.03; C66 3.60 4.16 15.54; C67 4.32 2.92 15.06; N68 3.93 5.34 14.68; C69 5.25 5.81 14.27; N70 5.32 7.20 14.71; C71 6.36 7.62 15.71; C72 6.23 9.09 16.07; C73 6.36 6.73 16.94; C74 3.95 7.67 14.79; C75 3.09 6.51 14.76; H76 3.33 3.64 17.60; H77 3.39 5.38 17.33; H78 4.88 4.42 17.28; H79 2.53 4.03 15.36; H80 5.41 3.07 15.08; H81 4.10 2.09 15.73; H82 3.34 2.35 14.07; H83 7.31 7.46 15.18; H84 7.14 9.42 16.57; H85 5.38 9.26 16.74; H86 6.10 9.71 15.17; H87 5.41 6.81 17.48; H88 6.54 5.70 16.67; H89 7.15 7.06 17.62; H90 3.75 8.54 15.39; H91 2.19 6.42 15.35", "the settled product": "Mo49 3.61 5.20 12.59; Mo50 2.70 7.71 12.73; Mo52 4.50 2.51 12.65; Mo53 6.43 5.05 12.68; Mo54 5.42 7.71 12.63; Mo58 8.19 7.68 12.59; Mo59 7.25 10.30 12.60; Mo63 2.71 -0.06 12.58; Mo64 1.83 2.63 12.65; C65 4.64 3.76 16.51; C66 3.59 4.03 15.46; C67 3.35 2.80 14.58; N68 3.91 5.29 14.68; C69 5.22 5.80 14.26; N70 5.26 7.20 14.71; C71 6.25 7.64 15.74; C72 6.11 9.12 16.03; C73 6.18 6.81 17.00; C74 3.87 7.62 14.79; C75 3.05 6.44 14.77; H76 4.36 2.86 17.07; H77 4.73 4.58 17.22; H78 5.61 3.58 16.05; H79 2.65 4.30 15.94; H80 3.89 1.93 15.01; H81 2.28 2.48 14.73; H82 1.25 -0.90 13.72; H83 7.22 7.45 15.25; H84 7.01 9.47 16.55; H85 5.25 9.32 16.68; H86 6.01 9.71 15.11; H87 5.17 6.85 17.44; H88 6.44 5.77 16.80; H89 6.88 7.20 17.74; H90 3.64 8.48 15.40; H91 2.14 6.33 15.33"}}], "rates": {"about": "Rates are by transition-state theory, from each named method's energies on r²SCAN+rVV10's structures, with a value for each temperature. The spread is the range of the methods' logarithms. rev-vdW-DF2 and optB88-vdW are close kin, so their agreement shows little. Gases are ideal, with their translation, rigid rotation, symmetry number and spin. Calculated vibrations are r²SCAN+rVV10's harmonic ones, of the whole molecule and of the surface's light atoms that it engages. A small imaginary one counts as real, and any under 50 cm⁻¹ is raised to that. Every site is taken to cover 0.2 nm², to match the calculated one, to ignore its neighbours and to trap each molecule that strikes it while it's empty. Desorption follows from that by detailed balance. “At once” marks a constant over kT/h, about 10¹³ s⁻¹, where this theory fails and no spread is given. A reaction's rate is how fast an unreacted site is converted for good, if that were its only reaction. A product can fall back until its by-product leaves, or until a further step uses it up, which is assumed to take a second. Only the time that a site spends unreacted is counted, so a rate can exceed that step's. An H atom that splits off an arriving molecule on a metal is assumed not to return. The rate includes the wait for a molecule, so it can't exceed the collisions, and methods that all reach that limit may still differ on the barrier. Tunnelling, other conformers and a weakly bound molecule's free gliding are left out, so the spread isn't the whole error. These are single steps on an ideal face, and not rates of growth.", "celsius": [150, 250, 350, 450], "gas_pressure_Pa": 10, "log10_collisions_with_a_site_per_second": [4.3, 4.3, 4.2, 4.2], "the_whole_molecule": {"vibrations": "calculated", "entropy_of_adsorption_J_per_mol_K_at_250_C_and_1_bar": -218, "desorption": {"log10_prefactor_per_second_at_250_C": 19.4, "arrhenius_activation_energy_eV_at_250_C": {"r²SCAN+rVV10": 3.88, "rev-vdW-DF2": 3.54, "optB88-vdW": 3.45}, "log10_rate_constant_per_second": {"r²SCAN+rVV10": [-26.9, -18.0, -12.0, -7.7], "rev-vdW-DF2": [-22.8, -14.7, -9.2, -5.3], "optB88-vdW": [-21.7, -13.8, -8.5, -4.7], "spread": [5.2, 4.2, 3.5, 3.0]}}, "log10_share_of_sites_taken_if_it_did_not_react": {"r²SCAN+rVV10": [0.0, 0.0, 0.0, 0.0], "rev-vdW-DF2": [0.0, 0.0, 0.0, 0.0], "optB88-vdW": [0.0, 0.0, 0.0, 0.0], "spread": [0.0, 0.0, 0.0, 0.0]}}, "reactions": [{"equation": "IiPr → C₉H₁₅N₂* + H*, by C–H scission", "note": "By r²SCAN+rVV10 at 450 °C its H could return within a second, so its rate holds only if that H is carried off.", "vibrations": "calculated", "over_its_transition_state_from_the_bound_molecule": {"log10_prefactor_per_second_at_250_C": 12.4, "arrhenius_activation_energy_eV_at_250_C": {"r²SCAN+rVV10": 0.63, "rev-vdW-DF2": 0.58, "optB88-vdW": 0.66}, "log10_rate_constant_per_second": {"r²SCAN+rVV10": [4.9, 6.3, 7.3, 8.0], "rev-vdW-DF2": [5.4, 6.7, 7.7, 8.3], "optB88-vdW": [4.5, 6.0, 7.0, 7.8], "spread": [0.9, 0.7, 0.7, 0.5]}}, "log10_reverse_rate_constant_per_second": {"r²SCAN+rVV10": [-1.3, 1.4, 3.3, 4.7], "rev-vdW-DF2": [0.1, 2.6, 4.3, 5.5], "optB88-vdW": [0.1, 2.6, 4.3, 5.6], "spread": [1.4, 1.2, 1.0, 0.9]}, "log10_chance_that_a_colliding_molecule_reacts_before_it_leaves": {"r²SCAN+rVV10": [0.0, 0.0, 0.0, 0.0], "rev-vdW-DF2": [0.0, 0.0, 0.0, 0.0], "optB88-vdW": [0.0, 0.0, 0.0, 0.0], "spread": [0.0, 0.0, 0.0, 0.0]}, "log10_rate_per_site_per_second": {"r²SCAN+rVV10": [4.2, 4.3, 4.2, 4.2], "rev-vdW-DF2": [4.3, 4.3, 4.2, 4.2], "optB88-vdW": [4.1, 4.3, 4.2, 4.2], "spread": [0.2, 0.0, 0.0, 0.0]}}]}, "run_times": ["placing of the adsorbate's starts, by geometry alone: 5 s on 4 vCPUs (Intel Xeon).", "relaxations with a learned potential, and not DFT, 2 runs (91 atoms): 2 to 29 s each on one shared H100.", "anneals by molecular dynamics, and relaxations with a learned potential, and not DFT, 2 runs (91 atoms): 32 to 64 s each on one shared H100.", "search for poses with the learned potential PET-MAD-S 1.6.0 and D3 (91 atoms): 779 s on 16 vCPUs (Intel Xeon).", "r²SCAN+rVV10 relaxation, with the learned potential PET-MAD choosing the steps, 7 runs (64 to 91 atoms): 107 to 867 s each on 16 vCPUs (AMD EPYC, Intel Xeon).", "r²SCAN+rVV10 single point, with a search for lower electronic states, 6 runs (64 to 91 atoms): 547 to 1,700 s each on 16 vCPUs (AMD EPYC, Intel Xeon).", "r²SCAN+rVV10 relaxation of a molecule in the DFT code, with the learned potential PET-MAD choosing the steps (27 atoms): 37 s on 8 vCPUs (AMD EPYC).", "r²SCAN+rVV10 single point of a molecule in the DFT code, with a search for lower electronic states (27 atoms): 41 s on 8 vCPUs (AMD EPYC).", "search for the step's paths with the learned potential PET-MAD and D3(BJ) (91 atoms): 1,948 s on 16 vCPUs (AMD EPYC).", "r²SCAN+rVV10 search for saddles and their ends in the DFT code, with the learned potential PET-MAD choosing the steps (91 atoms): 1,517 s on 32 vCPUs (AMD EPYC).", "rev-vdW-DF2 single point, with a search for lower electronic states, 3 runs (64 to 91 atoms): 331 to 1,167 s each on 16 vCPUs (AMD EPYC, Intel Xeon).", "optB88-vdW single point, with a search for lower electronic states, 3 runs (64 to 91 atoms): 370 to 1,246 s each on 16 vCPUs (AMD EPYC, Intel Xeon).", "RPBE single point, with a search for lower electronic states, 3 runs (64 to 91 atoms): 315 to 469 s each on 16 vCPUs (AMD EPYC).", "rev-vdW-DF2 single point of a molecule in the DFT code, with a search for lower electronic states (27 atoms): 33 s on 8 vCPUs (AMD EPYC).", "optB88-vdW single point of a molecule in the DFT code, with a search for lower electronic states (27 atoms): 61 s on 8 vCPUs (Intel Xeon).", "RPBE single point of a molecule in the DFT code, with a search for lower electronic states (27 atoms): 35 s on 8 vCPUs (Intel Xeon).", "rev-vdW-DF2 single points on 3 structures in the DFT code, with a search for lower electronic states (91 atoms): 5,692 s on 16 vCPUs (Intel Xeon).", "optB88-vdW single points on 3 structures in the DFT code, with a search for lower electronic states (91 atoms): 1,354 s on 16 vCPUs (AMD EPYC).", "RPBE single points on 3 structures in the DFT code, with a search for lower electronic states (91 atoms): 1,188 s on 16 vCPUs (AMD EPYC).", "r²SCAN+rVV10 force constants by finite differences in the DFT code, 7 runs (64 to 91 atoms): 250 to 16,972 s each on 16 vCPUs (AMD EPYC, Intel Xeon).", "r²SCAN+rVV10 force constants by finite differences in the DFT code (27 atoms): 3,811 s on 8 vCPUs (Intel Xeon)."]}